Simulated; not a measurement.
{"material": "TiNi₂Ga on diamond(001)", "family": "contacts to diamond", "design": {"semiconductor": "diamond", "face": "(001)", "contact": "TiNi2Ga", "termination": null}, "name": "TiNi₂Ga on diamond(001)", "semiconductor": "diamond", "semiconductor_face": "(001)", "contact": "TiNi2Ga", "contact_structure": "relaxed from COD 1522461", "contact_space_group": "Fm-3m", "spin": "none, so any magnetic order is left out", "terminating_element": null, "segregated_element": null, "method": "Periodic cells of alternating semiconductor and contact, each with two interfaces and its own orientation of the contact, which takes the strain. The learned potential PET-MAD chose each cell's endings and arrangement. Our DFT code then relaxed all but the semiconductor's middle in r²SCAN (PAW, 480 eV). A barrier joins r²SCAN's Fermi level to the bulk's HSE06 band edges through the electrostatic potential in that middle, with spin–orbit coupling in the valence edge. It and the interface energy are means of the cell's two interfaces. The interface energy is against the bulk semiconductor and the strained contact, whose strain energy is the learned potential's, at the chemical potentials given, which are in the middle of any range that is left free, and against the pure element for any added atoms. That with no reservoir has each cell at the potentials that favour it least, of those that the two crystals allow. A relaxation has settled once its forces are under 0.12 eV/Å and the next step promises under 0.03 eV, or once they are under 0.35 eV/Å and two steps have gained under 0.03 eV.", "check_against_measurements": {"summary": "This method failed its comparison with measurements on such contacts. Against published hole barriers of 38 contacts on bare or terminated diamond, it was 0.62 eV off (root mean square), and 0.31 eV too high on average. The difference between two contacts or terminations was 0.66 eV off, which ties with the 0.67 eV of predicting none. Compounds and interface energies are unchecked. That comparison came before terminated faces were made to keep their order, and a rerun of most of those cases was no better. The calculated gap is 5.30 eV, against a measured 5.47 (as quoted by Baumann and Nemanich, Journal of Applied Physics 83, 2072, 1998). So these values are this method's, and aren't known to be a real contact's.", "properties": {}}, "notes": ["with one cell, the barrier is that of the arrangement found, and another search could give a different one", "every interface is clean and at 0 K; the search lets the outer 3 to 4 Å of each crystal mix, which for a reactive metal can take up most or all of the contact, as that may be only 11 Å thick", "the search is short and can miss the lowest arrangement, and the barriers have no image lowering or band bending", "the k-mesh is shifted to leave out the zone's centre, so states at a band's very edge aren't sampled; a negative barrier means that the Fermi level lies in the band, and its size is rough", "VASP supplied the band edges' small steps from the k-mesh to the true extrema, and the spin–orbit shift"], "electron_barrier_eV": 4.0, "hole_barrier_eV": 1.29, "hse06_band_gap_eV": 5.3, "interface_energy_J_per_m2": 4.08, "interface_energy_with_no_reservoir_J_per_m2": 4.46, "values_are": "means over the cells", "cells_without_a_result": 0, "barrier_standard_error_eV": 0.14, "barrier_standard_error_is": "from the 0.14 eV by which such a contact's cells usually scatter", "chemical_potentials_against_the_elements_eV": {"C": 0.0, "Ti": -0.75, "Ni": -0.37, "Ga": -0.75}, "cells": [{"contact_face": "(100)", "contact_strains_percent": [-3.5, -3.5], "area_angstrom2": 31.7, "formula": "C110Ga10Ni16Ti10", "electron_barrier_eV": 4.0, "hole_barrier_eV": 1.29, "interface_energy_J_per_m2": 4.08, "k_mesh": [6, 6, 1], "largest_force_eV_per_angstrom": 0.242, "relaxation_settled": true, "thickest_mixed_layer_angstrom": 0.0, "contact_atoms": 36, "contact_atoms_over_3.6_angstrom_from_the_semiconductors": 26, "structure_from_the_learned_potential": {"lattice_angstrom": [[2.518, 5.035, 0.0], [-5.035, 2.518, 0.0], [-1.237, 0.001, 34.557]], "species": ["Ga", "Ti", "Ti", "Ga", "Ni", "Ni", "Ni", "Ni", "Ga", "Ga", "Ti", "Ti", "C", "C", "C", "C", "C", "C", "C", "C", "C", "C", "C", "C", "C", "C", "C", "C", "C", "C", "C", "C", "C", "C", "C", "C", "C", "C", "C", "C", "C", "C", "C", "C", "C", "C", "C", "C", "C", "C", "C", "C", "C", "C", "C", "C", "C", "C", "C", "C", "C", "C", "C", "C", "C", "C", "C", "C", "C", "C", "C", "C", "C", "C", "C", "C", "C", "C", "C", "C", "C", "C", "C", "C", "C", "C", "C", "C", "C", "C", "C", "C", "C", "C", "C", "C", "C", "C", "C", "C", "C", "C", "C", "C", "C", "C", "C", "C", "C", "C", "C", "C", "C", "C", "C", "C", "C", "C", "C", "C", "C", "C", "Ti", "Ti", "Ga", "Ga", "Ni", "Ni", "Ni", "Ni", "Ga", "Ti", "Ti", "Ga", "Ni", "Ni", "Ni", "Ni", "Ga", "Ga", "Ti", "Ti", "Ni", "Ni", "Ni", "Ni"], "cartesian_positions_angstrom": [[0.646, 5.674, -13.749], [-0.603, 3.108, -13.74], [-1.893, 6.933, -13.739], [-3.141, 4.37, -13.734], [1.27, 3.772, -12.371], [-2.507, 2.503, -12.298], [-1.24, 5.018, -12.229], [0.003, 1.239, -12.016], [-1.602, 6.903, -10.709], [-0.902, 3.131, -10.7], [-3.268, 4.725, -10.505], [0.772, 5.295, -10.481], [1.252, 3.768, -9.002], [-0.818, 6.281, -8.836], [-1.715, 3.777, -8.833], [-1.701, 1.281, -8.773], [-3.343, 3.741, -8.776], [-3.739, 5.047, -8.071], [1.204, 5.009, -8.065], [-1.265, 5.03, -8.025], [-3.685, 2.51, -7.995], [-1.367, 2.514, -7.994], [-5.021, 2.52, -7.184], [-0.031, 2.508, -7.184], [-2.512, 5.106, -7.11], [-0.024, 4.955, -7.104], [-2.526, 2.516, -7.012], [-0.009, 1.254, -6.278], [-2.514, 6.316, -6.233], [-0.012, 3.742, -6.227], [-2.515, 3.8, -6.204], [-0.005, 6.268, -6.206], [1.257, 3.769, -5.345], [-1.262, 1.236, -5.345], [-3.785, 3.789, -5.355], [-1.266, 3.774, -5.32], [-1.258, 6.305, -5.327], [1.262, 5.024, -4.45], [1.256, 2.513, -4.452], [-3.776, 2.53, -4.447], [-1.258, 2.505, -4.45], [-1.258, 5.042, -4.443], [0.0, 5.036, -3.561], [-2.518, 2.518, -3.561], [-2.518, 5.036, -3.561], [0.0, 0.0, -3.561], [0.0, 2.518, -3.561], [0.0, 6.294, -2.67], [-2.518, 3.777, -2.67], [-2.518, 6.294, -2.67], [0.0, 1.259, -2.67], [0.0, 3.777, -2.67], [1.259, 3.777, -1.78], [-1.259, 1.259, -1.78], [-1.259, 3.777, -1.78], [-1.259, 6.294, -1.78], [-3.777, 3.777, -1.78], [1.259, 5.036, -0.89], [-1.259, 2.518, -0.89], [-1.259, 5.036, -0.89], [-3.777, 2.518, -0.89], [1.259, 2.518, -0.89], [-2.518, 5.036, 0.0], [0.0, 0.0, 0.0], [0.0, 2.518, 0.0], [0.0, 5.036, 0.0], [-2.518, 2.518, 0.0], [-2.518, 6.294, 0.89], [0.0, 1.259, 0.89], [0.0, 3.777, 0.89], [-2.518, 1.259, 0.89], [-2.518, 3.777, 0.89], [-1.259, 3.777, 1.78], [-1.259, 6.294, 1.78], [-3.777, 3.777, 1.78], [1.259, 3.777, 1.78], [-1.259, 1.259, 1.78], [-1.259, 5.036, 2.67], [-3.777, 2.518, 2.67], [1.259, 2.518, 2.67], [1.259, 5.036, 2.67], [-1.259, 2.518, 2.67], [0.0, 2.518, 3.561], [0.0, 5.036, 3.561], [-2.518, 2.518, 3.561], [-2.518, 5.036, 3.561], [0.0, 0.0, 3.561], [-0.006, 1.261, 4.448], [-2.522, 3.776, 4.448], [-2.514, 6.296, 4.45], [-0.003, 3.776, 4.451], [0.001, 6.293, 4.446], [-1.262, 1.257, 5.337], [1.261, 3.768, 5.333], [-1.264, 3.786, 5.336], [-3.78, 3.771, 5.338], [-1.258, 6.302, 5.341], [1.258, 5.028, 6.217], [-1.263, 2.522, 6.213], [-1.266, 5.054, 6.232], [-3.774, 5.019, 6.23], [-3.783, 2.52, 6.239], [-0.005, 2.499, 7.085], [-0.001, 5.057, 7.087], [2.509, 5.001, 7.131], [-2.515, 2.544, 7.125], [-2.522, 5.033, 7.162], [0.001, 3.777, 7.902], [-0.018, 1.191, 7.989], [-2.496, 1.328, 7.994], [-2.541, 6.278, 8.076], [-2.498, 3.785, 8.074], [-1.159, 3.772, 8.881], [1.157, 3.771, 8.884], [-1.256, 1.252, 8.915], [-1.208, 6.313, 8.956], [-3.826, 3.747, 8.956], [-0.821, 5.002, 9.66], [0.82, 2.537, 9.66], [0.807, 5.036, 9.719], [-0.812, 2.507, 9.721], [-3.783, 2.509, 9.894], [-4.247, 4.046, 11.374], [-0.736, 5.994, 11.385], [1.631, 4.396, 11.575], [-1.58, 3.136, 11.598], [-2.495, 5.028, 12.902], [-1.216, 1.244, 13.114], [0.039, 3.758, 13.188], [-3.742, 2.514, 13.258], [-0.6, 5.631, 14.618], [-1.872, 3.159, 14.62], [1.939, 4.37, 14.626], [0.669, 1.898, 14.638], [-1.231, 1.248, 16.137], [-2.474, 5.024, 16.194], [-3.738, 2.503, 16.145], [0.029, 3.774, 16.139], [-1.854, 3.134, 17.722], [1.922, 4.393, 17.718], [0.663, 1.877, 17.716], [-0.596, 5.653, 17.727], [0.036, 3.76, 19.298], [-3.746, 2.513, 19.301], [-2.49, 5.025, 19.307], [-1.218, 1.25, 19.25]]}, "structure_relaxed_in_r2scan": {"lattice_angstrom": [[2.518, 5.035, 0.0], [-5.035, 2.518, 0.0], [-1.242, 0.005, 34.804]], "species": ["Ga", "Ti", "Ti", "Ga", "Ni", "Ni", "Ni", "Ni", "Ga", "Ga", "Ti", "Ti", "C", "C", "C", "C", "C", "C", "C", "C", "C", "C", "C", "C", "C", "C", "C", "C", "C", "C", "C", "C", "C", "C", "C", "C", "C", "C", "C", "C", "C", "C", "C", "C", "C", "C", "C", "C", "C", "C", "C", "C", "C", "C", "C", "C", "C", "C", "C", "C", "C", "C", "C", "C", "C", "C", "C", "C", "C", "C", "C", "C", "C", "C", "C", "C", "C", "C", "C", "C", "C", "C", "C", "C", "C", "C", "C", "C", "C", "C", "C", "C", "C", "C", "C", "C", "C", "C", "C", "C", "C", "C", "C", "C", "C", "C", "C", "C", "C", "C", "C", "C", "C", "C", "C", "C", "C", "C", "C", "C", "C", "C", "Ti", "Ti", "Ga", "Ga", "Ni", "Ni", "Ni", "Ni", "Ga", "Ti", "Ti", "Ga", "Ni", "Ni", "Ni", "Ni", "Ga", "Ga", "Ti", "Ti", "Ni", "Ni", "Ni", "Ni"], "cartesian_positions_angstrom": [[0.651, 5.675, -13.806], [-0.608, 3.107, -13.818], [-1.887, 6.945, -13.818], [-3.149, 4.381, -13.796], [1.273, 3.774, -12.375], [-2.507, 2.512, -12.316], [-1.246, 5.02, -12.284], [0.004, 1.243, -12.015], [-1.607, 6.906, -10.682], [-0.9, 3.139, -10.674], [-3.292, 4.71, -10.518], [0.794, 5.323, -10.496], [1.256, 3.771, -9.023], [-0.808, 6.298, -8.831], [-1.709, 3.776, -8.832], [-1.707, 1.293, -8.775], [-3.33, 3.739, -8.776], [-3.733, 5.05, -8.072], [1.203, 5.013, -8.07], [-1.267, 5.04, -8.037], [-3.683, 2.513, -7.985], [-1.362, 2.523, -7.988], [-5.03, 2.525, -7.191], [-0.018, 2.512, -7.191], [-2.507, 5.105, -7.116], [-0.027, 4.967, -7.118], [-2.521, 2.517, -7.003], [-0.002, 1.26, -6.282], [-2.521, 6.319, -6.244], [-0.006, 3.755, -6.243], [-2.518, 3.802, -6.201], [-0.008, 6.268, -6.2], [1.255, 3.776, -5.349], [-1.257, 1.246, -5.348], [-3.784, 3.789, -5.348], [-1.259, 3.777, -5.331], [-1.268, 6.297, -5.332], [1.262, 5.032, -4.454], [1.256, 2.52, -4.454], [-3.779, 2.522, -4.45], [-1.256, 2.515, -4.451], [-1.258, 5.038, -4.445], [0.0, 5.036, -3.561], [-2.518, 2.518, -3.561], [-2.518, 5.036, -3.561], [0.0, 0.0, -3.561], [0.0, 2.518, -3.561], [0.0, 6.294, -2.67], [-2.518, 3.777, -2.67], [-2.518, 6.294, -2.67], [0.0, 1.259, -2.67], [0.0, 3.777, -2.67], [1.259, 3.777, -1.78], [-1.259, 1.259, -1.78], [-1.259, 3.777, -1.78], [-1.259, 6.294, -1.78], [-3.777, 3.777, -1.78], [1.259, 5.036, -0.89], [-1.259, 2.518, -0.89], [-1.259, 5.036, -0.89], [-3.777, 2.518, -0.89], [1.259, 2.518, -0.89], [-2.518, 5.036, 0.0], [0.0, 0.0, 0.0], [0.0, 2.518, 0.0], [0.0, 5.036, 0.0], [-2.518, 2.518, 0.0], [-2.518, 6.294, 0.89], [0.0, 1.259, 0.89], [0.0, 3.777, 0.89], [-2.518, 1.259, 0.89], [-2.518, 3.777, 0.89], [-1.259, 3.777, 1.78], [-1.259, 6.294, 1.78], [-3.777, 3.777, 1.78], [1.259, 3.777, 1.78], [-1.259, 1.259, 1.78], [-1.259, 5.036, 2.67], [-3.777, 2.518, 2.67], [1.259, 2.518, 2.67], [1.259, 5.036, 2.67], [-1.259, 2.518, 2.67], [0.0, 2.518, 3.561], [0.0, 5.036, 3.561], [-2.518, 2.518, 3.561], [-2.518, 5.036, 3.561], [0.0, 0.0, 3.561], [-0.001, 1.262, 4.45], [-2.518, 3.774, 4.449], [-2.518, 6.297, 4.45], [0.0, 3.777, 4.452], [-0.007, 6.291, 4.449], [-1.263, 1.26, 5.331], [1.262, 3.771, 5.342], [-1.262, 3.78, 5.341], [-3.774, 3.774, 5.342], [-1.265, 6.3, 5.346], [1.258, 5.036, 6.22], [-1.261, 2.518, 6.22], [-1.268, 5.048, 6.235], [-3.768, 5.021, 6.236], [-3.778, 2.521, 6.239], [-0.0, 2.496, 7.086], [-0.002, 5.058, 7.088], [2.513, 5.009, 7.129], [-2.516, 2.543, 7.129], [-2.518, 5.036, 7.174], [0.002, 3.776, 7.896], [-0.016, 1.191, 7.998], [-2.493, 1.328, 8.001], [-2.528, 6.288, 8.082], [-2.503, 3.782, 8.081], [-1.159, 3.771, 8.88], [1.162, 3.781, 8.88], [-1.253, 1.256, 8.922], [-1.203, 6.314, 8.957], [-3.827, 3.752, 8.956], [-0.81, 5.001, 9.664], [0.812, 2.549, 9.662], [0.81, 5.036, 9.719], [-0.807, 2.516, 9.721], [-3.776, 2.513, 9.912], [-4.234, 4.076, 11.392], [-0.766, 5.979, 11.401], [1.629, 4.406, 11.559], [-1.597, 3.138, 11.574], [-2.502, 5.032, 12.902], [-1.23, 1.249, 13.173], [0.028, 3.77, 13.206], [-3.746, 2.519, 13.264], [-0.615, 5.644, 14.683], [-1.87, 3.174, 14.704], [1.926, 4.371, 14.706], [0.668, 1.902, 14.694], [-1.234, 1.253, 16.243], [-2.483, 5.034, 16.288], [-3.749, 2.512, 16.222], [0.027, 3.778, 16.216], [-1.86, 3.143, 17.845], [1.916, 4.402, 17.846], [0.658, 1.885, 17.841], [-0.601, 5.662, 17.85], [0.027, 3.77, 19.469], [-3.75, 2.52, 19.475], [-2.493, 5.029, 19.448], [-1.225, 1.257, 19.403]]}}], "notes_on_the_results": {"notes": ["the search could add or remove atoms at the chemical potentials given, as if from a reservoir, and the interface energy includes what that gained; had the two crystals been their only source, with pure elements left over, the same cells would give 4.46 J/m², or less if those elements reacted in turn"]}, "run_times": ["structure search with the learned potential PET-MAD (146 atoms): 1,041 s on 16 vCPUs (AMD EPYC).", "r²SCAN relaxation in our DFT code (146 atoms): 191 s on 16 vCPUs (AMD EPYC).", "r²SCAN single point in our DFT code (146 atoms): 595 s on 16 vCPUs (AMD EPYC)."]}